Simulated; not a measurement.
{"formula": "Pb5Zr4TiO15", "space_group": "P1", "property": "surface energy and band edges", "of": {"face": "(1 0 3)", "terminations": ["0.5 O (out of Pb5O5), with Zr4TiO10 at 2.12 Å beneath it as cut", "Pb5O4.5 (out of Pb5O5), with Zr4TiO10 at 1.92 Å beneath it as cut"]}, "method": {"name": "r²SCAN on a slab", "program": "dft"}, "notes": ["The cut isn't flat, but goes round some atoms.", "The slab's two sides differ, so its energy and stress are their means, and any pair of numbers is in the order of the terminations.", "The slab is bare and stoichiometric. A learned potential (PET-OMat) chose its cut.", "The values leave out spin–orbit coupling.", "The remaining notes are on the crystal's structure and ground state.", "In a wide-gap oxide of Ti, V, Nb, Ta, Mo or W, the gap in r²SCAN is typically 0 to 15% below the measured edge of absorption, by our tests."], "caution": "Some of these results are doubtful; see the notes after them.", "values": {"mean_surface_energy_J_per_m2": null, "ionisation_energy_eV": null, "electron_affinity_eV": null}, "structure": {"cell": {"a": 5.825, "b": 5.89, "c": 24.029, "alpha": 83.4, "beta": 90.34, "gamma": 59.96}, "sites": [["Pb", "1a", 0, 0, 0], ["Pb", "1a", 0.0568, 0.8181, 0.2904], ["Pb", "1a", 0.1704, 0.603, 0.5921], ["Pb", "1a", 0.2829, 0.4014, 0.898], ["Pb", "1a", 0.3825, 0.2033, 0.1925], ["Pb", "1a", 0.4654, 0.0055, 0.4911], ["Pb", "1a", 0.5763, 0.8034, 0.795], ["Pb", "1a", 0.6695, 0.6128, 0.0954], ["Pb", "1a", 0.7619, 0.404, 0.3856], ["Pb", "1a", 0.8738, 0.2029, 0.6939], ["Zr", "1a", 0.0475, 0.8492, 0.1472], ["Zr", "1a", 0.146, 0.6434, 0.4446], ["Zr", "1a", 0.252, 0.4439, 0.7493], ["Zr", "1a", 0.4387, 0.0493, 0.3431], ["Zr", "1a", 0.5507, 0.8425, 0.6476], ["Zr", "1a", 0.6589, 0.6446, 0.9517], ["Zr", "1a", 0.8461, 0.2439, 0.5459], ["Zr", "1a", 0.9531, 0.0431, 0.8506], ["Ti", "1a", 0.3514, 0.2534, 0.0488], ["Ti", "1a", 0.7457, 0.4535, 0.2441], ["O", "1a", 0.0075, 0.3999, 0.0098], ["O", "1a", 0.0494, 0.4025, 0.5046], ["O", "1a", 0.0565, 0.9001, 0.5018], ["O", "1a", 0.0794, 0.7062, 0.805], ["O", "1a", 0.1003, 0.2053, 0.2906], ["O", "1a", 0.1144, 0.1938, 0.7932], ["O", "1a", 0.1838, 0.0029, 0.6066], ["O", "1a", 0.2332, 0.0059, 0.1021], ["O", "1a", 0.236, 0.4917, 0.1025], ["O", "1a", 0.2819, 0.2985, 0.4009], ["O", "1a", 0.3147, 0.7889, 0.3877], ["O", "1a", 0.3374, 0.7839, 0.8954], ["O", "1a", 0.4074, 0.5973, 0.2025], ["O", "1a", 0.4556, 0.6014, 0.708], ["O", "1a", 0.4641, 0.0968, 0.7056], ["O", "1a", 0.4781, 0.9216, 0.0047], ["O", "1a", 0.5013, 0.4023, 0.0004], ["O", "1a", 0.5312, 0.3875, 0.4886], ["O", "1a", 0.5855, 0.2047, 0.8101], ["O", "1a", 0.6295, 0.2122, 0.2991], ["O", "1a", 0.6346, 0.6964, 0.2961], ["O", "1a", 0.6763, 0.5018, 0.603], ["O", "1a", 0.712, 0.9907, 0.5895], ["O", "1a", 0.707, 1.0014, 0.0952], ["O", "1a", 0.7881, 0.8005, 0.3994], ["O", "1a", 0.8536, 0.7967, 0.9083], ["O", "1a", 0.8512, 0.2954, 0.9095], ["O", "1a", 0.8807, 0.1157, 0.2015], ["O", "1a", 0.9049, 0.5947, 0.1955], ["O", "1a", 0.9396, 0.5856, 0.6906]], "relaxed_in": "r²SCAN", "starting_structure": "a calculated one from the Materials Project", "slab": {"atoms": 250, "thickness_A": 20.6, "surface_cell": {"a": 5.89, "b": 29.19, "gamma": 90.2}}}, "ground_state": {"method": "r²SCAN", "program": "dft", "energy_above_hull_meV_per_atom": 35, "magnetic_order": "none"}, "notes_on_the_results": {"notes": ["As cut, the slab has an electric field inside, from a polar cut or from charge that passes between its sides, and it wasn't relaxed. Another termination of this face needn't have one. Such a field tilts a slab's levels, and makes its energy depend on its thickness. So its figures are unreliable, and none is given as a value.", "The cut breaks 6.4 Pb–O (2.46 to 2.78 Å), 4.7 Zr–O (2.04 to 2.16 Å) and 1.2 Ti–O (1.92 to 1.93 Å) bonds per nm², besides 2.3 Pb–O (2.81 to 3.01 Å) contacts, for the two new faces together."], "on_the_method": {"known_error": "None applies, since it gives no value."}}, "run_times": {"this_property": ["The learned potential PET-OMat, first guess at the structure, which DFT may not use (50 atoms): 18 s on 4 vCPUs (AMD EPYC).", "The learned potential PET-OMat, screening and relaxations of candidate slabs, 11 runs: from 11 s (at most 128 atoms) to 24 min (at most 200 atoms, 20 faces) on 16 vCPUs, summing to 54 min.", "r²SCAN single point, 24 runs: from 33 s (50 atoms, 24 k-points) to 17 min (100 atoms, 100 k-points, cell with vacuum) on 16 vCPUs, summing to 2.2 h.", "r²SCAN single point, 10 runs (cell with vacuum): from 13 min (250 atoms, 20 k-points) to 40 min (300 atoms, 18 k-points) on 32 vCPUs (Intel Xeon), summing to 4.3 h.", "r²SCAN single point with band energies (50 atoms, 16 k-points, bands at 1 k-point): 48 s on 16 vCPUs (Intel Xeon).", "HSE06 single point with band energies (50 atoms, 16 k-points, bands at 4 k-points): 2.1 min on 32 vCPUs (Intel Xeon).", "Together these used 187 vCPU-hours.", "These runs were for 11 cuts of its faces together."]}}